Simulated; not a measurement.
{"formula": "V5Zn2C3", "space_group": "R-3m", "property": "plasma frequency and Fermi velocity", "method": {"name": "r²SCAN", "program": "The DFT code and BoltzTraP2 26.3.1", "known_error": "In our tests on 28 metals, its plasma frequencies missed the measured ones by 13% in the median and were mostly too high, most of all in the magnets Fe and FeSn, at 1.7 and 2.6 times the measured."}, "notes": ["BoltzTraP2 interpolated the bands from 504 irreducible k-points. The sums over the Fermi surface are at 300 K, without spin–orbit coupling. The plasma frequency is Drude's, unscreened. All electrons are taken to have one mean free path λ, which isn't calculated. Correlations that make electrons heavier are left out."], "values": {"plasma_frequency_eV": 2.27, "rms_fermi_velocity_1e5_m_per_s": 2.15, "resistivity_times_mean_free_path_1e-16_ohm_m2": 22.8, "lowest_plasma_frequency_eV": 1.72, "highest_plasma_frequency_eV": 2.5, "resistivity_times_mean_free_path_along_best_axis_1e-16_ohm_m2": 18.8, "resistivity_times_mean_free_path_along_worst_axis_1e-16_ohm_m2": 39.5}, "structure": {"cell": {"a": 2.918, "c": 45.854}, "sites": [["V", "3a", 0, 0, 0], ["V", "6c", 0, 0, 0.1903], ["V", "6c", 0, 0, 0.2841], ["Zn", "6c", 0, 0, 0.0963], ["C", "3b", 0, 0, 0.5], ["C", "6c", 0, 0, 0.3605]], "relaxed_in": "r²SCAN", "starting_structure": "a calculated one, made by putting other elements into a structure from the Materials Project or the Crystallography Open Database and relaxing it with the learned potential PET-OMat"}, "ground_state": {"method": "r²SCAN", "program": "dft", "energy_above_hull_meV_per_atom": 16, "magnetic_order": "none"}, "notes_on_the_results": {"notes": ["The plasma frequency is 2.50 eV in the ab plane and 1.72 along c, with a root mean square of 2.27. On their own k-mesh, these sums have 0.48 states per eV and atom at the Fermi level.", "The resistivity times λ is 18.8 × 10⁻¹⁶ Ω m² in the ab plane and 39.5 along c, with a harmonic mean of 22.8."]}, "run_times": {"this_property": ["r²SCAN single point with band energies (10 atoms, 392 k-points, bands at 70 k-points): 14 s on 4 vCPUs (AMD EPYC).", "r²SCAN single point with band energies, 4 runs (10 atoms, 392 k-points): from 7 s (bands at 504 k-points) to 11 s (bands at 320 k-points) on 16 vCPUs (AMD EPYC), summing to 38 s.", "BoltzTraP2, band interpolation and Boltzmann transport, 3 runs (10 atoms, 6 bands): from 3 s (70 irreducible k-points) to 5 s (504 irreducible k-points) on 4 vCPUs (AMD EPYC), summing to 12 s.", "Together these used 12 vCPU-minutes."]}}